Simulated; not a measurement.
{"formula": "Zr2AuGa2", "space_group": "C2/m", "property": "Bader charges", "method": {"name": "r²SCAN, with Bader's analysis of the density", "program": "our DFT code", "known_error": "In our tests on over 100 crystals, our DFT code's and VASP's mean charges of an element differed by 0.01 e in the median, and by about 0.3 e at most, in perchlorates, where our DFT code's match a calculation with all the electrons."}, "notes": ["Sites are numbered by element in the order of the structure's list, and are given only where an element's atoms differ by 0.05 e or more.", "A Bader charge is not an oxidation state: in a salt it's usually smaller, and in an alloy it also counts how the atoms share the space.", "Our own script averages the atoms' charges, and gives any maximum of the density on a bond between two like atoms of a non-metal or metalloid to those atoms.", "Electrons between the atoms, as in an electride, count as an atom's unless the density has a maximum there.", "The values leave out spin–orbit coupling."], "values": {"mean_charges_e": {"Zr": 1.45, "Au": -1.5, "Ga": -0.7}, "charges_of_unlike_sites_e": {"Zr1": 1.52, "Zr2": 1.39, "Ga1": -0.21, "Ga2": -1.2}, "mean_basin_volumes_Å3": {"Zr": 16.1, "Au": 23.9, "Ga": 18.8}}, "structure": {"cell": {"a": 10.309, "b": 4.139, "c": 9.805, "beta": 116.57}, "sites": [["Zr", "4i", 0.0059, 0, 0.1846], ["Zr", "4i", 0.1819, 0, 0.5977], ["Au", "4i", 0.2843, 0, 0.16], ["Ga", "4i", 0.3664, 0, 0.9377], ["Ga", "4i", 0.4634, 0, 0.6093]], "relaxed_in": "r²SCAN", "starting_structure": "a calculated one from the Alexandria database"}, "ground_state": {"method": "r²SCAN", "program": "our DFT code", "energy_above_hull_meV_per_atom": 24, "magnetic_order": "none"}, "notes_on_the_results": {"notes": ["The remaining notes are on the crystal's structure and ground state.", "Another structure of this formula, one from Alexandria in space group P4/mbm, lies 19 meV per atom below the crystal."]}, "run_times": {"this_property": ["Our DFT code, r²SCAN single point with Bader charges (10 atoms, 480 k-points): 45 s on 16 vCPUs (AMD EPYC)."]}}